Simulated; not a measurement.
{"formula": "NbRu6Ga5", "space_group": "Cmmm", "property": "optical response and colour of a metal", "method": {"name": "r²SCAN", "program": "dft", "known_error": "In our tests on 21 metals, its reflectance near 633 nm missed the measured one by 4 percentage points in the median, but by 19 to 28 in copper, TiN and AuAl₂, and in an earlier test by 38 in VN."}, "notes": ["The spectrum is that of independent particles, without local fields or spin–orbit coupling. The free electrons' damping isn't calculated, but taken as 0.1 eV. The transitions between bands are smeared by 0.1 eV, and their lifetimes, which would smooth peaks and dips, are left out.", "A reflectance is a flat surface's at normal incidence, and the colour is that of its mirror reflection in daylight. They and ε are means over polarisations. The film is free-standing and has that mean ε, and the sunlight is AM1.5G. The sphere is far smaller than the wavelength, and a value for a range is a mean over photon energy.", "The lowest plasmon is taken as the first energy at which ε₁ rises through zero with an ε₂ under 2, or under 5 if that zero is sharp. The strongest peak of energy loss can lie far higher. Over 8 eV ε₁ often grazes zero, so the plasmon can be many eV wide, and another zero could have counted. Its energy hasn't been tested against measurement."], "structure": {"cell": {"a": 4.287, "b": 12.785, "c": 6.059}, "sites": [["Nb", "2a", 0, 0, 0], ["Ru", "4l", 0, 0.5, 0.2584], ["Ru", "8n", 0, 0.1704, 0.2521], ["Ga", "2d", 0, 0, 0.5], ["Ga", "4i", 0, 0.3367, 0], ["Ga", "4j", 0, 0.3351, 0.5]], "relaxed_in": "r²SCAN", "starting_structure": "a calculated one from the Alexandria database"}, "values": {"unscreened_plasma_energy_of_free_electrons_eV": 4.4, "least_unscreened_plasma_energy_over_polarisations_eV": 3.93, "polarisation_of_plasmon_and_onset": "along a", "lowest_plasmon_eV": 21.16, "interband_onset_eV": null, "reflectance_percent": {"450 nm": 50, "550 nm": 47, "633 nm": 40, "650 nm": 40}, "permittivity_at_633_nm": {"ε1": 11, "ε2": 12}, "interband_ε2": {"0.5 eV": 55, "0.75 eV": 28, "1 eV": 16, "1.25 eV": 10, "1.5 eV": 10, "2 eV": 12, "3 eV": 20, "5 eV": 9.3}, "colour_CIELAB": {"L*": 73, "a*": -3, "b*": -5, "C*": 6}, "sunlight_absorbed_by_an_opaque_piece_percent": 47, "daylight_through_a_10_nm_film_percent": 25, "width_of_hyperbolic_range_eV": 0.0, "absorption_of_a_small_sphere_in_water_um2_per_um3": {"400 to 700 nm": 9.0, "700 to 1350 nm": 8.5}, "mean_interband_ε2_from_800_to_2500_nm": 21}, "ground_state": {"method": "r²SCAN", "program": "dft", "energy_above_hull_meV_per_atom": 0, "magnetic_order": "none"}, "notes_on_the_results": {"notes": ["The free electrons' plasma energy is 4.40 eV (4.8 along a, 3.9 along b and 4.4 along c). The plasmon is given for light polarised along a, where the crystal conducts best. That polarisation's ε₁ first rises through zero at 1.38 eV, but with an ε₂ of 9.3 that is too damped to count as a plasmon. The lowest zero that is sharp, or has little loss, is the plasmon at 21.16 eV.", "Up to 8 eV, the mean ε₂ of the transitions between bands has a local peak of 22 at 2.8 eV. For light polarised along a, the ε₂ of the transitions between bands is already over 1 at 0.3 eV, the lowest energy that is looked at, so no onset is given. A clear window, in which it stays under 1 just above the plasmon, is looked for only where the plasmon lies under 5 eV.", "At 633 nm, depending on the polarisation, it reflects 40% along a, 43% along b and 38% along c, a contrast of 5 points.", "Between 0.5 and 5 eV, a small sphere of it in water absorbs with its most prominent peak at 1.33 eV, where its cross-section for each volume is 12 μm² per μm³ and ε is −1.8 + 9.3i for the polarisation that absorbs most. By 5 eV that cross-section has risen further, to 55. The sphere's plasmon needs ε₁ near −3.5 and a small ε₂.", "From 6.14 eV to 6.43 eV, ε₁ is negative for one polarisation and positive for another, and that is the widest of several such stretches. But to count as hyperbolic it has to be larger in size than ε₂ in both, and no such range is 0.05 eV wide. Within that stretch it comes nearest at 6.28 eV, where ε is 0.16 + 8.0i along a, −0.44 + 9.0i along b and 0.85 + 9.1i along c."]}, "run_times": {"this_property": ["r²SCAN single point with independent-particle optics (12 atoms, 360 k-points, 180-point k-mesh for the optics, 176 bands, k·p interpolation between the k-points): 3.5 min on 4 vCPUs (Intel Xeon)."]}}